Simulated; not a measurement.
{"property": "hyperfine couplings of a paramagnetic defect, as ESR and ENDOR would see them", "host": "4H-SiC", "formula": "SiC", "defect": "Mo on a site of Si", "symbol": "Mo_Si", "charge": -1, "spin_S": "3/2", "lies_on": "the quasi-cubic site of Si", "method": "Every coupling is calculated by DFT, and not measured, in the plane-wave PAW program VASP 6.6.1 (a patched build), with the tensors as in Szász, Hornos, Marsman and Gali (Phys. Rev. B 88, 075202). Each is under its method's name: the screened hybrid HSE06; DD-PBE0, an unscreened hybrid with a share of 1/ε∞ = 0.151 of exact exchange (with ε∞ from r²SCAN in our DFT code); the meta-GGA r²SCAN; or the GGA PBEsol. With less exact exchange a trapped carrier tends to spread further. The cell has 160 sites, on r²SCAN's lattice from our DFT code, with the Γ point alone, a cutoff of 400 eV and the PAW files C, Mo_sv_GW and Si_GW. The starting structure and the spin came from an earlier search over sites, shapes and spins, in r²SCAN and HSE06 in our DFT code. HSE06 relaxed it at that spin, aiming at forces under 0.05 eV/Å. Each method was then made self-consistent at that one structure and spin, from HSE06's orbitals. To show the one k-point's error, which is probably smaller in the hybrids, PBEsol was also run on a 2×2×2 Monkhorst–Pack mesh. The contact term includes VASP's perturbative term for the core's polarisation at C and Mo, which VASP finds with a GGA's potential in every method. It leaves out the frozen core's polarisation at Si. No zero-field splitting is given, since this method can't give one for spins on heavier atoms or on separate anions. The calculation is scalar-relativistic, with no spin–orbit coupling, and so has no g shift and no orbital term. It has no vibrations either. Nuclear spins, moments and abundances are from EasySpin's table, after Stone (IAEA INDC(NDS)-0658 and 0650).", "lab_check": "For transition-metal guests' own nuclei, the method missed its check against 28 measured couplings: HSE06's median error in a coupling's size was 39%, with 8 within 30%. DD-PBE0's was 39%, r²SCAN's 51% and PBEsol's 48%. Even the 16 d³ and d⁵ ions of V to Fe, which have little orbital moment, were all too small in size in HSE06, by 30 to 57%. The 5 d⁷ and d⁸ ions of Co, Ni and Cu, whose orbital term is left out, were all too large, by 15 to 216%. For nuclei other than transition-metal guests' own, the method passed its check against 73 measured couplings of 45 centres: HSE06's median error in a coupling's size was 7%, with 65 within 30%. DD-PBE0's was 7%, r²SCAN's 10% and PBEsol's 19%. HSE06's median error in 16 measured quadrupole couplings' sizes was 8%, and 58 of 71 centres had the point group of their source's model. Signs weren't checked, and many of the measured values were read from abstracts or from others' tables. Another 8 measured centres have no finished calculation.", "known_error": "In tests in HSE06 on a few centres, the largest coupling of the atom with the most spin changed by up to 7% in a cell twice as large (5 centres, in SiC, AlN, Si₃N₄ and HfO₂), by up to 3% with a higher cutoff and finer grids (9 centres), and by under 1% when relaxed further (10). In the first two of those tests, weaker couplings changed by up to 11% and 6%. All of those were at the Γ point. For five more centres in smaller cells of InGaZnO₄, In₂O₃ and ZnO, three of them at a mean-value point, the higher cutoff and finer grids changed none by over 4%. In narrower gaps the spin reaches further, and the errors are larger: for Se⁺ in Si, in PBEsol, 512 sites on a mesh changed the nearest Si's coupling by about 20%, and a weaker one by over a factor of two. Each PAW file was tested on a few small radicals or free ions, against all-electron X2C in PySCF in the same functional, with the coupling's operator by our own code. Each isotope below has VASP's error in a for the worst test with s-like spin, and for the worst with pure p or d spin, whose a comes from polarisation alone, where there was such a test. Those errors are percentages of the all-electron HSE06 value, and a positive one lies on the side away from zero. With p or d spin, much of r²SCAN's and PBEsol's difference from HSE06 in a is this error in the core's treatment, so b and the atoms' spins compare the functionals more fairly. The field gradients weren't tested in that way. Quadrupole couplings of B, Zn, Ga, Ge and In may be somewhat off. Searching 47 defects again, with three times the random moves, found a state that was over 0.1 eV lower at 5 of their 154 stable charges (3%), all in oxides.", "definitions": "Couplings are for H = S·A·I, with the state's whole spin S, and include the sign of the isotope's magnetic moment. The isotropic part a is the contact term. The axial part b is half of the dipolar principal value of largest size, so an axial tensor has a + 2b along its axis and a − b across it. At g = 2, 28.0 MHz splits a line by 1 mT. Vzz is the electric field gradient's principal value of largest size, and η is |Vxx − Vyy|/|Vzz|. In the methods other than HSE06, b and Vzz are from the principal values whose axes lie nearest to HSE06's. An atom's spin is the net spin, in electrons, of all the space that is nearer to it than to any other atom, so a vacancy's is shared among its neighbours. The parts by angular momentum are those within its PAW sphere, which misses much of a diffuse orbital and can take in some of a neighbour's. Places are in Å from the defect's middle. They and the axes are in the Cartesian frame of the primitive cell below. A small v is a vacancy.", "notes": ["Another state, with S = 1/2, was relaxed too, and in HSE06 lies 0.12 eV above this one.", "Spin lies in the d shell of Mo. Except in high-spin d⁵ and octahedral d³, the missing orbital term can change its couplings by up to a factor of three, or even their sign."], "structure_in_HSE06": {"in_words": "One Mo lies on a 4-fold site of Si, with 4 C at 2.05 to 2.09 Å.", "atoms_as_element_x_y_z_spin": ["Mo 0.00 0.00 0.00 1.95", "C 1.69 -0.98 -0.61 0.06", "C 0.00 1.96 -0.61 0.06", "C -1.73 -1.00 -0.60 0.07", "C -0.03 -0.01 2.09 0.06"]}, "spin_on_all_atoms_by_element": {"HSE06": {"C": 0.47, "Mo": 1.95, "Si": 0.58}, "DD-PBE0": {"C": 0.51, "Mo": 1.87, "Si": 0.62}, "r²SCAN": {"C": 0.52, "Mo": 1.86, "Si": 0.63}, "PBEsol": {"C": 0.61, "Mo": 1.69, "Si": 0.7}, "PBEsol on the mesh": {"C": 0.61, "Mo": 1.69, "Si": 0.7}}, "isotopes": {"⁹⁵Mo": {"I": "5/2", "γ/2π_MHz/T": -2.788, "Q_barn": -0.022, "natural_abundance_percent": 15.92, "tests_on_radicals": {"with pure d spin": {"all_electron_a_in_HSE06_MHz": 182, "VASP's_error_percent": {"HSE06": -7, "r²SCAN": -14, "PBEsol": -7}}}}, "²⁹Si": {"I": "1/2", "γ/2π_MHz/T": -8.465, "natural_abundance_percent": 4.6832, "tests_on_radicals": {"with s-like spin": {"all_electron_a_in_HSE06_MHz": -416, "VASP's_error_percent": {"HSE06": 1, "r²SCAN": -5, "PBEsol": 2}}, "with pure p spin": {"all_electron_a_in_HSE06_MHz": -145, "VASP's_error_percent": {"HSE06": 3, "r²SCAN": -15, "PBEsol": 8}}, "VASP's_error_in_b_in_HSE06_percent": -1}}, "¹³C": {"I": "1/2", "γ/2π_MHz/T": 10.708, "natural_abundance_percent": 1.07, "tests_on_radicals": {"with s-like spin": {"all_electron_a_in_HSE06_MHz": 288, "VASP's_error_percent": {"HSE06": 1, "r²SCAN": 9, "PBEsol": 5}}, "with pure p spin": {"all_electron_a_in_HSE06_MHz": 83.2, "VASP's_error_percent": {"HSE06": 5, "r²SCAN": 40, "PBEsol": 19}}, "VASP's_error_in_b_in_HSE06_percent": 3}}}, "about_the_shells": "No symmetry was imposed on the runs. The approximate point group has those of the crystal's operations that keep the nearby atoms within 0.07 Å (0.2 Å in a flexible network, if its bonds match), and the main spins and their couplings within 15%, in HSE06 or on a mesh if one was run. Spins and tensors are averaged over it, since the supercell and its k-point often have less symmetry than the defect. Where they split like nuclei by more than that, the group found is too low. A shell is the nuclei of one element that lie about as far from the defect's middle and whose principal values match within about 5% of the largest, by symmetry or by chance. Its values are their mean, and its place, neighbours and axis are those of one of them. Only the defect's own atoms, those with the most spin and the most strongly coupled are given, and none that lies nearly as close to the defect's image in the next cell. The values are for one frozen structure, whose spin can be gathered on fewer atoms than ESR finds. A real centre that hops or tunnels between like distortions shows their average, and one on another of the host's sites may differ.", "approximate_point_group": "Cs", "shells": [{"nucleus": "⁹⁵Mo", "count": 1, "role": "the defect's own and the one with the most spin in HSE06", "place_Å": "0.00 0.00 0.00", "neighbours": "4 C at 2.05 to 2.09 Å", "spin_on_each_atom": {"HSE06": 1.949, "DD-PBE0": 1.872, "r²SCAN": 1.857, "PBEsol": 1.685, "PBEsol on the mesh": 1.688}, "spin_in_its_sphere_in_HSE06": {"s": 0.01, "p": 0.01, "d": 1.595}, "isotropic_a_MHz": {"HSE06": 43.5, "DD-PBE0": 40.5, "r²SCAN": 39.2}, "core's_part_of_a_in_HSE06_MHz": 11.9, "axial_b_MHz": {"HSE06": -7.32, "DD-PBE0": -6.7, "r²SCAN": -6.56, "PBEsol": -5.43, "PBEsol on the mesh": -4.09}, "principal_values_in_HSE06_MHz": [51.1, 50.5, 28.8], "axis_of_b_in_HSE06": "0.85 0.49 0.20", "quadrupole_coupling_eQVzz/h_MHz": {"HSE06": 7.59, "DD-PBE0": 6.95, "r²SCAN": 6.83, "PBEsol": 5.6, "PBEsol on the mesh": 4.53}, "η_in_HSE06": 0.39}, {"nucleus": "²⁹Si", "count": 2, "place_Å": "-1.56 2.68 0.07", "from_the_nearest_atom_with_the_most_spin_Å": 3.11, "neighbours": "4 C at 1.85 to 1.89 Å", "spin_on_each_atom": {"HSE06": 0.031, "DD-PBE0": 0.033, "r²SCAN": 0.032, "PBEsol": 0.035, "PBEsol on the mesh": 0.038}, "spin_in_its_sphere_in_HSE06": {"s": 0.009, "p": 0.011, "d": 0.001}, "isotropic_a_MHz": {"HSE06": -26.5, "r²SCAN": -27.8, "PBEsol": -27.7, "PBEsol on the mesh": -22.6}, "axial_b_MHz": {"HSE06": -1.03, "DD-PBE0": -1.02, "r²SCAN": -1.03, "PBEsol": -0.98, "PBEsol on the mesh": -1.02}, "principal_values_in_HSE06_MHz": [-28.6, -25.6, -25.3], "axis_of_b_in_HSE06": "0.78 -0.38 -0.50"}, {"nucleus": "²⁹Si", "count": 2, "place_Å": "3.09 0.00 0.07", "from_the_nearest_atom_with_the_most_spin_Å": 3.09, "neighbours": "4 C at 1.84 to 1.90 Å", "spin_on_each_atom": {"HSE06": 0.063, "DD-PBE0": 0.063, "r²SCAN": 0.063, "PBEsol": 0.06, "PBEsol on the mesh": 0.055}, "spin_in_its_sphere_in_HSE06": {"s": 0.007, "p": 0.01, "d": 0.011}, "isotropic_a_MHz": {"HSE06": -21.5, "DD-PBE0": -21.9, "r²SCAN": -23.0, "PBEsol": -23.1, "PBEsol on the mesh": -20.7}, "axial_b_MHz": {"HSE06": -0.77, "DD-PBE0": -0.77, "r²SCAN": -0.8, "PBEsol": -0.82, "PBEsol on the mesh": -0.83}, "principal_values_in_HSE06_MHz": [-23.1, -21.4, -20.2], "axis_of_b_in_HSE06": "0.65 0.59 0.47"}, {"nucleus": "²⁹Si", "count": 3, "place_Å": "1.57 -0.91 -2.46", "from_the_nearest_atom_with_the_most_spin_Å": 3.06, "neighbours": "4 C at 1.85 to 1.91 Å", "spin_on_each_atom": {"HSE06": 0.019, "DD-PBE0": 0.02, "r²SCAN": 0.02, "PBEsol": 0.023, "PBEsol on the mesh": 0.022}, "spin_in_its_sphere_in_HSE06": {"s": 0.005, "p": 0.006, "d": 0.002}, "isotropic_a_MHz": {"HSE06": -17.0, "DD-PBE0": -17.5, "r²SCAN": -18.5, "PBEsol": -19.2, "PBEsol on the mesh": -19.0}, "axial_b_MHz": {"HSE06": -0.93, "DD-PBE0": -0.91, "r²SCAN": -0.91, "PBEsol": -0.88, "PBEsol on the mesh": -0.88}, "principal_values_in_HSE06_MHz": [-18.8, -16.2, -15.9], "axis_of_b_in_HSE06": "-0.15 0.08 0.99"}, {"nucleus": "²⁹Si", "count": 1, "place_Å": "1.52 0.88 2.58", "from_the_nearest_atom_with_the_most_spin_Å": 3.12, "neighbours": "4 C at 1.85 to 1.92 Å", "spin_on_each_atom": {"HSE06": 0.055, "DD-PBE0": 0.055, "r²SCAN": 0.057, "PBEsol": 0.054, "PBEsol on the mesh": 0.053}, "spin_in_its_sphere_in_HSE06": {"s": 0.005, "p": 0.009, "d": 0.008}, "isotropic_a_MHz": {"HSE06": -16.1, "DD-PBE0": -16.1, "r²SCAN": -17.2, "PBEsol": -17.2, "PBEsol on the mesh": -18.3}, "axial_b_MHz": {"HSE06": -0.74, "DD-PBE0": -0.72, "r²SCAN": -0.73, "PBEsol": -0.72, "PBEsol on the mesh": -0.68}, "principal_values_in_HSE06_MHz": [-17.5, -15.7, -14.9], "axis_of_b_in_HSE06": "0.86 0.50 0.09"}, {"nucleus": "²⁹Si", "count": 2, "place_Å": "-0.02 -1.79 2.60", "from_the_nearest_atom_with_the_most_spin_Å": 3.16, "neighbours": "4 C at 1.85 to 1.91 Å", "spin_on_each_atom": {"HSE06": 0.033, "DD-PBE0": 0.035, "r²SCAN": 0.034, "PBEsol": 0.038, "PBEsol on the mesh": 0.037}, "spin_in_its_sphere_in_HSE06": {"s": 0.005, "p": 0.009, "d": 0.004}, "isotropic_a_MHz": {"HSE06": -15.2, "DD-PBE0": -15.5, "r²SCAN": -17.0, "PBEsol": -16.7, "PBEsol on the mesh": -17.6}, "axial_b_MHz": {"HSE06": -0.76, "DD-PBE0": -0.75, "r²SCAN": -0.78, "PBEsol": -0.75, "PBEsol on the mesh": -0.76}, "principal_values_in_HSE06_MHz": [-16.8, -14.8, -14.2], "axis_of_b_in_HSE06": "-0.14 0.94 -0.31"}, {"nucleus": "²⁹Si", "count": 2, "place_Å": "-1.57 -2.69 0.08", "from_the_nearest_atom_with_the_most_spin_Å": 3.12, "neighbours": "4 C at 1.83 to 1.89 Å", "spin_on_each_atom": {"HSE06": 0.036, "DD-PBE0": 0.037, "r²SCAN": 0.036, "PBEsol": 0.039, "PBEsol on the mesh": 0.038}, "spin_in_its_sphere_in_HSE06": {"s": 0.004, "p": 0.008, "d": 0.006}, "isotropic_a_MHz": {"HSE06": -12.4, "DD-PBE0": -13.4, "r²SCAN": -14.4, "PBEsol": -16.1, "PBEsol on the mesh": -16.3}, "axial_b_MHz": {"HSE06": -0.87, "DD-PBE0": -0.89, "r²SCAN": -0.91, "PBEsol": -0.93, "PBEsol on the mesh": -0.88}, "principal_values_in_HSE06_MHz": [-14.1, -11.8, -11.2], "axis_of_b_in_HSE06": "0.19 0.95 -0.23"}, {"nucleus": "¹³C", "count": 1, "place_Å": "-0.03 -0.01 2.09", "from_the_nearest_atom_with_the_most_spin_Å": 2.09, "neighbours": "3 Si at 1.85 Å and 1 Mo at 2.09 Å", "spin_on_each_atom": {"HSE06": 0.06, "DD-PBE0": 0.064, "r²SCAN": 0.063, "PBEsol": 0.074, "PBEsol on the mesh": 0.073}, "spin_in_its_sphere_in_HSE06": {"s": -0.005, "p": -0.013}, "isotropic_a_MHz": {"HSE06": -11.7, "DD-PBE0": -10.8, "r²SCAN": -8.43, "PBEsol": -9.01, "PBEsol on the mesh": -8.87}, "core's_part_of_a_in_HSE06_MHz": 0.61, "axial_b_MHz": {"HSE06": 0.57, "DD-PBE0": 0.55, "r²SCAN": 0.53, "PBEsol": 0.51, "PBEsol on the mesh": 0.38}, "principal_values_in_HSE06_MHz": [-12.5, -12.1, -10.5], "axis_of_b_in_HSE06": "0.87 0.50 0.02"}], "agreement_between_methods": {"about": "Each is against HSE06. The overlap is 1 − Σ|s − s′|/Σ(|s| + |s′|) over all atoms, and is 1 where their spins are the same. The counts and the mean are over the shells above that have a principal value of 5 MHz or more in HSE06, and the mean is of the changes' sizes, in the principal value whose axis lies nearest to that of HSE06's largest.", "DD-PBE0": {"overlap_of_the_atoms'_spins": 0.97, "shells_with_the_same_sign_of_a": "8 of 8", "same_strongest_shell": true, "mean_change_in_the_largest_principal_value_percent": 4}, "r²SCAN": {"overlap_of_the_atoms'_spins": 0.97, "shells_with_the_same_sign_of_a": "8 of 8", "same_strongest_shell": true, "mean_change_in_the_largest_principal_value_percent": 11}, "PBEsol": {"overlap_of_the_atoms'_spins": 0.91, "shells_with_the_same_sign_of_a": "8 of 8", "same_strongest_shell": true, "mean_change_in_the_largest_principal_value_percent": 15}}, "host_crystal": {"space_group": "P6_3mc", "primitive_cell_Å": ["3.0779 0.0000 0.0000", "-1.5390 2.6655 0.0000", "0.0000 0.0000 10.0772"], "supercell_matrix": [[0, 4, 0], [2, -1, -1], [-5, -2, 0]], "nearest_image_Å": 12.3}, "run_times": ["a rough start in PBEsol or PBEsol+U, an HSE06 relaxation, and the couplings in HSE06 and then in the three other methods, and in PBEsol on a mesh, in VASP (160 atoms): 5,206 s on 16 vCPUs (AMD EPYC).", "a rough start in PBEsol or PBEsol+U and an HSE06 relaxation of the other state, in VASP (160 atoms): 2,927 s on 16 vCPUs (AMD EPYC)."]}